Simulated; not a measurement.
{"formula": "Hf2TiPd4As4", "space_group": "Pm", "property": "relaxed structure and formation energy", "method": {"name": "r²SCAN", "program": "dft", "known_error": "On compounds other than oxides and halides in our tests, it missed measured formation enthalpies by 0.06 eV per atom and volumes by 1.6% on average. Its competing phases and elements may have used any of our builds. Put on one zero, their energies agreed within 0.13 meV per atom in nine of ten, but about one magnetic run in fifty ended in another state."}, "notes": ["A learned potential took the relaxation's first steps, and DFT finished it. No distortion of lower symmetry was looked for, except any that an order of spins or orbitals brings, so the crystal may be unstable against one.", "The values with spin–orbit coupling rest on a further run, with no atom moved. All the others leave it out.", "The hull is built from a list of measured and predicted phases of these elements, in the same method. Most of those were relaxed by a learned potential and then loosely by DFT, which in a few left the potential's cell as it was.", "In our tests the cohesive energies of 22 transition metals missed by 0.4 eV per atom on average, and a compound carries its elements' errors in proportion.", "A label such as Hf1 counts that element's sites, in the structure's order.", "Our list of phases has no other structure of this formula, so none was compared."], "caution": "Some of these results are doubtful; see the notes after them.", "structure": {"cell": {"a": 6.489, "b": 3.863, "c": 7.662, "beta": 90.76}, "sites": [["Hf", "1a", 0, 0, 0], ["Hf", "1b", 0.0871, 0.5, 0.3809], ["Ti", "1a", 0.5042, 0, 0.8724], ["Pd", "1a", 0.3988, 0, 0.259], ["Pd", "1a", 0.9094, 0, 0.6286], ["Pd", "1b", 0.1795, 0.5, 0.7508], ["Pd", "1b", 0.6928, 0.5, 0.1263], ["As", "1a", 0.3289, 0, 0.5752], ["As", "1a", 0.7995, 0, 0.3163], ["As", "1b", 0.2941, 0.5, 0.0612], ["As", "1b", 0.7616, 0.5, 0.8043]], "relaxed_in": "r²SCAN", "before_relaxation": {"source": "a calculated one from the Open Quantum Materials Database", "space_group": "Pm", "cell": {"a": 6.489, "b": 3.888, "c": 7.71, "beta": 90.67}, "sites": [["Hf", "1a", 0, 0, 0], ["Hf", "1b", 0.0855, 0.5, 0.3794], ["Ti", "1a", 0.5042, 0, 0.8728], ["Pd", "1a", 0.395, 0, 0.2583], ["Pd", "1a", 0.9068, 0, 0.6288], ["Pd", "1b", 0.1816, 0.5, 0.7481], ["Pd", "1b", 0.6925, 0.5, 0.1272], ["As", "1a", 0.3324, 0, 0.5745], ["As", "1a", 0.7961, 0, 0.3173], ["As", "1b", 0.2944, 0.5, 0.0593], ["As", "1b", 0.7612, 0.5, 0.8035]]}}, "values": {"formation_energy_eV_per_atom": -0.819, "energy_above_hull_meV_per_atom": 5, "cohesive_energy_eV_per_atom": 4.94, "band_gap_eV": 0.0, "states_at_fermi_level_per_eV_per_atom": 0.09, "unenhanced_sommerfeld_coefficient_mJ_per_K2_per_mol_of_atoms": 0.22, "density_g_per_cm3": 9.77, "volume_Å3_per_atom": 17.46, "magnetic_order": "none", "formation_energy_with_spin_orbit_eV_per_atom": -0.816, "band_gap_with_spin_orbit_eV": 0.0, "states_at_fermi_level_with_spin_orbit_per_eV_per_atom": 0.09, "dimensions_of_bonding": 3, "is_polar": true, "nearest_neighbours_Å": {"Pd–As": 2.47, "Ti–As": 2.53, "Hf–As": 2.73}, "neighbours": {"Hf1": "5 As (2 at 2.75, 1 at 2.77 and 2 at 2.88 Å), 6 Pd at 2.90 to 3.24 Å, 2 Ti at 3.35 and 3.43 Å and 2 Hf at 3.54 Å", "Hf2": "5 As (2 at 2.73, 1 at 2.81 and 2 at 2.89 Å), 6 Pd at 2.89 to 3.20 Å and 2 Hf at 3.54 Å", "Ti": "5 As (1 at 2.53, 2 at 2.61 and 2 at 2.78 Å), 6 Pd at 2.99 to 3.25 Å and 2 Hf at 3.35 and 3.43 Å", "Pd1": "4 As (1 at 2.47, 2 at 2.54 and 1 at 2.63 Å), 2 Pd at 2.91 Å, 3 Hf (2 at 2.96 and 1 at 3.24 Å) and 1 Ti at 3.05 Å", "Pd2": "4 As (1 at 2.49, 2 at 2.55 and 1 at 2.76 Å), 2 Pd at 2.76 Å, 3 Hf (1 at 2.90 and 2 at 2.95 Å) and 1 Ti at 3.25 Å [PdAs₄ tetrahedron, uneven bonds, angles 97 to 117°]", "Pd3": "4 As (1 at 2.48, 2 at 2.55 and 1 at 2.75 Å), 2 Pd at 2.76 Å, 3 Hf (1 at 2.89 and 2 at 2.97 Å) and 2 Ti at 3.00 Å [PdAs₄ tetrahedron, uneven bonds, angles 98 to 117°]", "Pd4": "4 As (3 at 2.51 and 1 at 2.63 Å), 2 Pd at 2.91 Å, 3 Hf (2 at 2.95 and 1 at 3.20 Å) and 2 Ti at 2.99 Å", "As1": "4 Pd (1 at 2.47, 2 at 2.55 and 1 at 2.76 Å), 1 Ti at 2.53 Å and 2 Hf at 2.89 Å", "As2": "4 Pd (1 at 2.49, 2 at 2.51 and 1 at 2.63 Å) and 3 Hf (2 at 2.73 and 1 at 2.77 Å)", "As3": "4 Pd (1 at 2.48, 2 at 2.54 and 1 at 2.63 Å), 3 Hf (2 at 2.75 and 1 at 2.81 Å) and 2 Ti at 2.78 Å", "As4": "4 Pd (1 at 2.51, 2 at 2.55 and 1 at 2.75 Å), 2 Ti at 2.61 Å and 2 Hf at 2.88 Å"}, "shortest_distances_of_other_pairs_Å": {"Ti–Ti": 3.86}, "lowest_mixture_of_other_formulas": [{"formula": "Hf3Pd4As4", "space_group": "Pm", "share_of_atoms": 0.565, "formation_energy_eV_per_atom": -0.847, "structure_is_from": "OQMD"}, {"formula": "HfPd5As", "space_group": "P4/mmm", "share_of_atoms": 0.194, "formation_energy_eV_per_atom": -0.684, "structure_is_from": "Alexandria"}, {"formula": "TiAs", "space_group": "P6_3/mmc", "share_of_atoms": 0.182, "formation_energy_eV_per_atom": -1.06, "structure_is_from": "the Materials Project"}, {"formula": "PdAs2", "space_group": "Pa-3", "share_of_atoms": 0.059, "formation_energy_eV_per_atom": -0.345, "structure_is_from": "the Materials Project"}], "energy_above_that_mixture_meV_per_atom": 5}, "notes_on_the_results": {"notes": ["The states at the Fermi level are averaged over about 0.1 eV. Its bands overlap so little that this average may be what gives it most of them, so they and the Sommerfeld coefficient are only rough.", "Through its 5 As, Hf1 shares edges with 4 Hf, 2 Ti and 6 Pd, and corners with 4 Ti and 8 Pd. Through its 5 As, Hf2 shares edges with 4 Hf and 6 Pd, and corners with 4 Ti and 8 Pd. Through its 5 As, Ti shares edges with 2 Hf, 2 Ti and 6 Pd, and corners with 8 Hf and 8 Pd. Through its 4 As, each Pd shares edges with 3 Hf, 1 to 2 Ti and 2 Pd, and corners with 3 to 5 Hf, 0 to 3 Ti and 8 Pd (Pd–As–Pd 98 to 130°).", "The formation energy is relative to hcp Hf, ω-Ti (lower in r²SCAN than its usual form), fcc Pd (ferromagnetic in r²SCAN, unlike the real metal; the moments lower that metal by about 10 meV per Pd atom) and black As (not its usual form).", "No lower state came from starting with parallel or opposed spins.", "It has no gap, as the valence and conduction bands overlap, by at least 0.19 eV.", "With spin–orbit coupling it has no gap, as the valence and conduction bands overlap by at least 0.15 eV. Without it there is none, as they overlap by at least 0.19 eV. The two overlaps come from different k-points, so a change in them needn't all be the coupling's.", "Its bands, in r²SCAN, touch or overlap only slightly, and that functional can close a real gap."]}, "run_times": {"relaxation_and_ground_state": ["The learned potential PET-MAD, first guess at the structure, which DFT may not use (11 atoms): 11 s on 4 vCPUs (AMD EPYC).", "r²SCAN single point, 5 runs (11 atoms): from 23 s (168 k-points, light settings) to 29 s (192 k-points, light settings) on 4 vCPUs (AMD EPYC), summing to 2.2 min.", "r²SCAN single point, 8 runs: from 14 s (11 atoms, 168 k-points, spin-polarised, light settings) to 40 s (22 atoms, 96 k-points, spin-polarised, light settings) on 16 vCPUs (AMD EPYC), summing to 3.6 min.", "r²SCAN relaxation (11 atoms, 200 k-points, 6 steps): 32 s on 16 vCPUs (AMD EPYC).", "r²SCAN single point with band energies, 3 runs (11 atoms, 240 k-points): from 18 s (bands at 32 k-points) to 81 s (bands at 1,119 k-points) on 16 vCPUs (AMD EPYC), summing to 2.2 min.", "r²SCAN single point with band energies (11 atoms, 240 k-points, bands at 11 k-points): 41 s on 4 vCPUs (AMD EPYC).", "r²SCAN single point with density of states (11 atoms, 96 k-points, 768-point k-mesh for the density of states): 24 s on 16 vCPUs (AMD EPYC).", "r²SCAN+SOC single point with density of states (11 atoms, 96 k-points, 768-point k-mesh for the density of states): 69 s on 16 vCPUs (AMD EPYC).", "r²SCAN+SOC single point with band energies (11 atoms, 96 k-points, bands at 16 k-points): 30 s on 16 vCPUs (AMD EPYC).", "Together these used 2.5 vCPU-hours."]}}